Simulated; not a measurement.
{"formula": "La2CoNiSn4", "space_group": "Amm2", "property": "plasma frequency and Fermi velocity", "method": {"name": "r²SCAN", "program": "The DFT code and BoltzTraP2 26.3.1", "known_error": "In our tests on 28 metals, its plasma frequencies missed the measured ones by 13% in the median and were mostly too high, most of all in the magnets Fe and FeSn, at 1.7 and 2.6 times the measured."}, "notes": ["BoltzTraP2 interpolated the bands from 1145 irreducible k-points. The sums over the Fermi surface are at 300 K, without spin–orbit coupling. The plasma frequency is Drude's, unscreened. All electrons are taken to have one mean free path λ, which isn't calculated. Correlations that make electrons heavier are left out.", "These are the figures of the magnetic order that is given, and can change much with that order.", "The remaining notes are on the crystal's structure and ground state.", "r²SCAN puts the magnetic metals Cr, Fe and Co too low in energy beside many of their compounds, so one that has been made can seem unstable, most of all where that element is among its competing phases."], "caution": "The crystal's structure or ground state is in some doubt; see the notes after the results.", "values": {"plasma_frequency_eV": 2.02, "rms_fermi_velocity_1e5_m_per_s": 3.38, "resistivity_times_mean_free_path_1e-16_ohm_m2": 44.7, "lowest_plasma_frequency_eV": 1.52, "highest_plasma_frequency_eV": 2.31, "resistivity_times_mean_free_path_along_best_axis_1e-16_ohm_m2": 34.7, "resistivity_times_mean_free_path_along_worst_axis_1e-16_ohm_m2": 71.1}, "structure": {"cell": {"a": 4.538, "b": 4.527, "c": 18.492}, "sites": [["La", "2a", 0, 0, 0], ["La", "2b", 0.5, 0, 0.2212], ["Co", "2a", 0, 0, 0.7892], ["Ni", "2b", 0.5, 0, 0.428], ["Sn", "2a", 0, 0, 0.3612], ["Sn", "2a", 0, 0, 0.6542], ["Sn", "2b", 0.5, 0, 0.5617], ["Sn", "2b", 0.5, 0, 0.8606]], "relaxed_in": "r²SCAN", "starting_structure": "a calculated one from the Open Quantum Materials Database"}, "ground_state": {"method": "r²SCAN", "program": "dft", "energy_above_hull_meV_per_atom": 14, "magnetic_order": "antiferromagnetic"}, "notes_on_the_results": {"notes": ["The plasma frequency is 2.31 eV along a, 2.15 along b and 1.52 along c, with a root mean square of 2.02. On their own k-mesh, these sums have 0.33 states per eV and atom at the Fermi level.", "The resistivity times λ is 34.7 × 10⁻¹⁶ Ω m² along a, 41.1 along b and 71.1 along c, with a harmonic mean of 44.7.", "The remaining notes are on the crystal's structure and ground state.", "Only some starts reach its moments, and DFT often gives such a metal moments that the real one lacks, so this one's may not be real.", "In its magnetic order, a distortion shifts atoms by up to 0.04 Å, which is averaged out in the structure that is given."]}, "run_times": {"this_property": ["r²SCAN single point with band energies, 9 runs (16 atoms, 252 k-points, spin-polarised): from 1.9 min (bands at 59 k-points) to 5.3 min (bands at 381 k-points) on 16 vCPUs, summing to 36 min.", "BoltzTraP2, band interpolation and Boltzmann transport, 4 runs (16 atoms, 12 bands): from 3 s (59 irreducible k-points) to 7 s (1,145 irreducible k-points) on 4 vCPUs (AMD EPYC), summing to 17 s.", "Together these used 9.5 vCPU-hours."]}}